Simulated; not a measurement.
{"formula": "BiCoSe", "space_group": "Pmn2_1", "property": "magnetic moments under pressure", "method": {"name": "r²SCAN, from cells of slightly less and more volume with the shape and atoms relaxed, at 0 K", "program": "dft", "known_error": "In our tests of r²SCAN on three strongly magnetic metals, the net moment's fall with pressure was within 12% of the measured one in two of them, but three times too small in YFe₂, and in 29 crystals whose d ln m/d ln V was 1 or more, another meta-GGA found no magnetic order in half, and typically differed by a factor of two in the rest."}, "notes": ["The values leave out spin–orbit coupling.", "The remaining notes are on the crystal's structure and ground state.", "r²SCAN puts the magnetic metals Cr, Fe and Co too low in energy beside many of their compounds, so this crystal's energy above the hull may be too high."], "caution": "The crystal's structure or ground state is in some doubt; see the notes after the results.", "values": {"log_moment_slope_with_log_volume": 9.24, "hydrostatic_bulk_modulus_GPa": 82.7}, "structure": {"cell": {"a": 3.773, "b": 5.176, "c": 6.139}, "sites": [["Bi", "2a", 0, 0.0278, 0], ["Co", "2a", 0, 0.283, 0.3616], ["Se", "2a", 0, 0.4604, 0.7225]], "relaxed_in": "r²SCAN", "starting_structure": "a calculated one from the Alexandria database"}, "ground_state": {"method": "r²SCAN", "program": "dft", "energy_above_hull_meV_per_atom": 98, "magnetic_order": "antiferromagnetic"}, "notes_on_the_results": {"notes": ["With 2% less and more volume (steps of 0.02 in ln V), and the shape and atoms relaxed, in the same magnetic order, the pressure changes by +1.74 and −1.57 GPa, which is a bulk modulus of 82.7 GPa. Each 1% of volume changes a by 0.31%, b by 0.38% and c by 0.31%.", "The integral of the spin density's size, which is 0.25 μB per atom, changes by −19.87% when squeezed and by +17.09% when stretched, so d ln m/d ln V is 9.24.", "The remaining notes are on the crystal's structure and ground state.", "DFT often gives a metal weak moments that the real one lacks, so this one's may not be real."]}, "run_times": {"this_property": ["r²SCAN relaxation in a fixed cell, 7 runs (12 atoms, 360 k-points, spin-polarised): from 66 s (1 step) to 3.5 min (5 steps) on 16 vCPUs (Intel Xeon), summing to 18 min."]}}